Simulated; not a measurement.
{"material": "amorphous SiO₂/largely crystalline HfO₂ with an oxide layer of 75% W and 25% Y", "family": "dipole layers between amorphous silica and largely crystalline hafnia", "design": {"dopant": "Y", "codopant": "W", "share": 75}, "added_cations_1e14_per_cm2": {"W": 5.44, "Y": 1.81}, "method": "Learned potentials made this structure. NEP89 quenched the two films, and PET-MAD relaxed them, and then, with every mass set to 25 u, melted the middle of the stack at 5000 K, held it at 3200 K for 4.5 ps, cooled it to 1400 K in 9 ps and then to 100 K, and relaxed it. r²SCAN at 500 eV (PAW, Γ point, dipole correction) then relaxed it for up to 12 steps, towards 0.12 eV/Å. Atoms tagged 0 stayed where the potentials put them, and those tagged 2 moved as one body. The undoped stacks' and crystalline oxides' values were calculated beforehand in the DFT code, with the same PAW files. A threshold shift is the vacuum step of a blank, which is the same stack with a layer of HfO₂, less this stack's.", "check_against_measurements": "This method missed its check: for six elements, differences between mean shifts were 0.32 V off, where 0.25 was allowed and predicting no change gives 0.44. That supports a large change's direction, and not its size. The other quantities are unchecked. No measured shift was compared for W. Measured with Y alone, in other stacks: −0.14 V for 0.1 nm of its oxide, and −0.22 V for 0.7 nm (Zheng et al., IEEE Transactions on Electron Devices, 2022).", "limits": "There is no silicon channel, gate metal or fixed charge, and the layer was put at the interface by hand. The potentials have no explicit long-range electrostatics. PET-MAD's energies favour large dipoles more than r²SCAN's do, so it probably exaggerates differences between layers. The slab's free faces can set its gap. The melt's height is fixed by an assumed volume for each oxide, which the added thickness mostly repeats.", "note": "This is one small glass. Its step scatters from glass to glass by 0.6 to 1.2 V, depending on the layer, so only the mean of many is a prediction. A state's shares are as the DFT code divides it among the atoms, and another division would give other shares.", "zero_of_the_shifts": "The blank only adds HfO₂ to HfO₂, which should shift nothing, yet its vacuum step lies 0.26 ± 0.05 V from that of the stack with no layer, for an unknown cause. So the zero of these shifts is unsure by about that much, and those from the blank were mostly more negative than the measured ones. This layer's mean shift is negative from the blank and positive from the stack with no layer, so the calculation doesn't show which way it moves a threshold.", "threshold_shift_of_all_cells_V": {"mean": -0.235, "standard_error": 0.076, "cells": 127, "mean_from_the_stack_with_no_layer": 0.027}, "r2SCAN": {"vacuum_step_hafnia_less_silica_eV": -1.033, "slab_gap_eV": 2.98, "highest_filled_state_shares": {"Si": 0.0, "O": 0.94, "Hf": 0.06, "W": 0.0, "Y": 0.0}, "lowest_empty_state_shares": {"Si": 0.01, "O": 0.39, "Hf": 0.03, "W": 0.56, "Y": 0.01}, "threshold_shift_V": -0.808, "largest_force_left_eV_per_angstrom": 0.061, "dopants": {"W": {"effective_coordination_number": 4.18, "oxygen_bond_angstrom": 1.813, "share_of_its_oxygens_on_Si": 0.11, "share_of_its_oxygens_on_Hf": 0.48}, "Y": {"effective_coordination_number": 5.67, "oxygen_bond_angstrom": 2.293, "share_of_its_oxygens_on_Si": 0.15, "share_of_its_oxygens_on_Hf": 0.15}}, "Si_O_Si_bridges": 46, "oxygens_on_one_Si": 4, "O_O_bonds": 0}, "structure_from_the_learned_potentials": {"cell_angstrom": [10.5, 10.5, 31.0], "elements": "Si O O O O Si Si O O O Si O Si O O Si Si O Si Si O O O O O O O Si O O Si O O O O O O O Si O Si Si O O Si O Si O O O O Si O O O O Si O O O Si O O Si O O Si O O Si Si Si O O O O Hf O O Hf Hf O O O O O Hf O O O O O Hf O O O Hf O O O O O O Hf O O Hf Hf Hf O O O O O Hf O O Hf Hf Hf O O Hf O O Hf O O O O Hf Hf O O Hf O Hf O Hf Hf O Hf Hf O O O O W O W Y O O O O W O Y O O O O O W O O O O O W W O O", "tags": "11111010010010001101010101001101001111001001101010010010000111100101101111211121121112111212112221221111212212122111111222222121212211222212222211111111111111111111111111111", "positions_angstrom": [[8.464, 2.776, 12.904], [7.248, 8.784, 12.407], [2.607, 8.476, 11.353], [0.921, 8.265, 14.593], [7.805, 3.982, 16.151], [1.683, 9.349, 6.184], [9.208, 6.78, 9.852], [3.358, 4.165, 8.78], [4.925, 0.256, 5.942], [8.526, 8.079, 10.405], [9.61, 0.079, 6.369], [5.833, 0.377, 8.409], [3.067, 1.993, 11.743], [0.012, 7.313, 9.061], [5.95, 8.423, 5.613], [5.747, 9.278, 8.679], [7.87, 1.652, 10.211], [2.179, 3.274, 12.164], [7.364, 8.308, 6.457], [5.83, 1.555, 12.333], [2.105, 6.207, 8.028], [0.59, 5.051, 12.988], [8.967, 1.576, 6.191], [6.942, 2.31, 13.245], [4.511, 8.769, 7.733], [5.937, 9.003, 10.236], [7.072, 8.589, 8.04], [4.584, 9.181, 6.139], [8.126, 0.06, 10.412], [2.375, 0.572, 12.113], [1.116, 0.447, 8.49], [4.423, 2.292, 12.553], [8.209, 4.13, 6.881], [3.106, 8.949, 5.461], [9.558, 7.096, 13.177], [6.604, 6.49, 17.038], [6.339, 1.822, 10.784], [5.505, 0.024, 12.743], [8.014, 2.541, 7.113], [8.266, 6.064, 8.781], [10.234, 8.523, 13.476], [0.682, 6.831, 7.656], [0.907, 7.991, 6.578], [0.341, 9.291, 12.196], [5.831, 8.972, 13.201], [1.533, 2.036, 8.474], [7.465, 9.152, 10.871], [8.243, 2.182, 8.685], [1.558, 5.121, 10.458], [2.145, 10.183, 7.496], [6.48, 2.259, 6.705], [1.666, 9.786, 11.407], [10.131, 0.107, 7.926], [10.202, 5.732, 7.0], [9.981, 9.695, 16.399], [7.892, 6.78, 6.288], [8.597, 5.654, 7.231], [3.987, 2.076, 7.515], [8.492, 9.428, 6.049], [9.44, 5.703, 11.021], [1.86, 4.843, 12.033], [3.753, 6.469, 10.174], [8.794, 2.437, 11.33], [5.31, 1.259, 7.146], [0.48, 10.253, 5.49], [3.433, 1.958, 10.163], [3.064, 2.584, 8.713], [1.22, 10.299, 9.951], [4.801, 7.847, 12.532], [2.675, 5.5, 9.348], [3.596, 7.221, 11.652], [9.609, 5.58, 12.615], [0.07, 2.744, 21.623], [7.04, 5.991, 21.705], [1.832, 9.348, 23.725], [10.248, 4.388, 17.894], [7.073, 9.83, 19.987], [3.744, 1.682, 18.021], [8.83, 9.348, 23.723], [3.738, 9.69, 20.254], [1.845, 6.555, 21.383], [3.582, 9.022, 25.538], [3.645, 0.249, 21.933], [0.05, 5.368, 21.872], [10.5, 0.19, 21.875], [1.828, 1.375, 23.523], [1.723, 1.93, 17.577], [10.081, 1.792, 16.806], [3.608, 5.544, 21.892], [5.331, 4.096, 23.723], [8.88, 0.368, 19.746], [8.832, 4.1, 23.727], [5.177, 6.73, 21.38], [4.931, 4.084, 17.217], [3.581, 1.329, 25.478], [0.08, 6.581, 25.488], [3.583, 10.461, 24.007], [0.27, 7.915, 21.453], [7.081, 6.58, 25.483], [1.832, 4.1, 23.722], [6.873, 2.12, 17.91], [7.199, 0.17, 21.827], [3.384, 2.706, 21.514], [5.237, 1.945, 21.514], [0.084, 3.77, 25.537], [5.622, 8.614, 20.735], [5.331, 7.876, 25.113], [0.08, 10.463, 24.008], [8.775, 3.038, 17.683], [7.08, 3.77, 25.539], [0.412, 8.071, 18.729], [0.08, 9.024, 25.536], [8.829, 1.376, 23.527], [3.944, 8.91, 18.368], [0.086, 4.137, 20.092], [4.158, 6.985, 16.604], [5.364, 0.654, 19.873], [8.718, 1.734, 21.412], [8.937, 6.737, 21.366], [8.83, 7.876, 25.114], [8.832, 6.627, 23.529], [3.582, 6.58, 25.485], [5.33, 2.624, 25.113], [5.329, 1.375, 23.527], [0.081, 1.33, 25.48], [1.781, 1.595, 21.382], [7.079, 9.021, 25.538], [9.33, 6.896, 16.878], [5.329, 6.623, 23.53], [8.487, 8.432, 20.413], [8.831, 2.625, 25.113], [1.83, 7.877, 25.117], [1.351, 2.594, 19.423], [7.057, 2.744, 21.73], [0.081, 5.215, 24.014], [5.332, 9.346, 23.721], [3.582, 5.214, 24.012], [7.082, 1.329, 25.484], [10.412, 9.477, 20.23], [7.082, 5.212, 24.012], [1.83, 6.627, 23.532], [1.831, 2.625, 25.109], [7.082, 10.463, 24.01], [3.581, 3.771, 25.537], [6.109, 8.768, 14.753], [1.821, 10.434, 20.022], [5.009, 6.43, 19.29], [1.745, 9.738, 15.49], [2.949, 5.965, 12.548], [5.207, 2.697, 18.294], [7.816, 8.458, 15.978], [1.505, 6.206, 16.883], [3.344, 9.674, 14.908], [1.871, 10.423, 17.174], [9.356, 1.93, 13.975], [9.403, 0.586, 15.368], [0.999, 0.608, 14.664], [3.203, 5.062, 15.934], [5.261, 3.426, 19.886], [8.866, 3.057, 19.677], [9.124, 9.538, 14.114], [7.602, 6.45, 14.641], [3.233, 7.948, 21.054], [5.106, 7.612, 17.955], [6.606, 8.811, 18.003], [2.209, 3.274, 16.33], [1.475, 5.633, 19.639], [7.747, 0.482, 15.859], [9.381, 5.897, 19.616], [0.116, 6.429, 17.985], [6.718, 5.35, 15.639], [8.614, 4.394, 13.135], [5.207, 4.988, 14.785]]}, "structure_after_r2SCAN": {"cell_angstrom": [10.5, 10.5, 31.0], "elements": "Si O O O O Si Si O O O Si O Si O O Si Si O Si Si O O O O O O O Si O O Si O O O O O O O Si O Si Si O O Si O Si O O O O Si O O O O Si O O O Si O O Si O O Si O O Si Si Si O O O O Hf O O Hf Hf O O O O O Hf O O O O O Hf O O O Hf O O O O O O Hf O O Hf Hf Hf O O O O O Hf O O Hf Hf Hf O O Hf O O Hf O O O O Hf Hf O O Hf O Hf O Hf Hf O Hf Hf O O O O W O W Y O O O O W O Y O O O O O W O O O O O W W O O", "tags": "11111010010010001101010101001101001111001001101010010010000111100101101111211121121112111212112221221111212212122111111222222121212211222212222211111111111111111111111111111", "positions_angstrom": [[8.366, 2.936, 12.871], [7.193, 8.782, 12.411], [2.484, 8.472, 11.346], [0.867, 8.533, 14.698], [7.463, 4.315, 16.146], [1.683, 9.349, 6.184], [9.178, 6.848, 9.842], [3.358, 4.165, 8.78], [4.925, 0.256, 5.942], [8.516, 8.182, 10.349], [9.61, 0.079, 6.369], [5.833, 0.377, 8.409], [2.998, 2.013, 11.74], [0.012, 7.313, 9.061], [5.95, 8.423, 5.613], [5.747, 9.278, 8.679], [7.829, 1.734, 10.217], [2.089, 3.288, 12.141], [7.364, 8.308, 6.457], [5.769, 1.66, 12.257], [2.105, 6.207, 8.028], [0.527, 5.095, 12.983], [8.967, 1.576, 6.191], [6.849, 2.441, 13.183], [4.511, 8.769, 7.733], [5.926, 9.015, 10.234], [7.072, 8.589, 8.04], [4.584, 9.181, 6.139], [8.065, 0.151, 10.507], [2.329, 0.586, 12.126], [1.116, 0.447, 8.49], [4.349, 2.349, 12.541], [8.209, 4.13, 6.881], [3.106, 8.949, 5.461], [9.571, 7.192, 13.324], [6.289, 6.906, 16.942], [6.282, 1.955, 10.717], [5.488, 0.101, 12.582], [8.014, 2.541, 7.113], [8.266, 6.064, 8.781], [10.164, 8.674, 13.579], [0.682, 6.831, 7.656], [0.907, 7.991, 6.578], [0.261, 9.371, 12.247], [5.741, 9.061, 13.116], [1.533, 2.036, 8.474], [7.44, 9.204, 10.888], [8.243, 2.182, 8.685], [1.525, 5.133, 10.434], [2.145, 10.183, 7.496], [6.48, 2.259, 6.705], [1.584, 9.813, 11.429], [10.131, 0.107, 7.926], [10.202, 5.732, 7.0], [9.849, 10.008, 16.451], [7.892, 6.78, 6.288], [8.597, 5.654, 7.231], [3.987, 2.076, 7.515], [8.492, 9.428, 6.049], [9.411, 5.862, 11.081], [1.785, 4.86, 12.016], [3.724, 6.486, 10.179], [8.728, 2.577, 11.311], [5.31, 1.259, 7.146], [0.48, 10.253, 5.49], [3.402, 1.957, 10.169], [3.064, 2.584, 8.713], [1.179, 10.313, 9.958], [4.708, 7.924, 12.485], [2.675, 5.5, 9.348], [3.51, 7.25, 11.637], [9.561, 5.711, 12.671], [-0.332, 3.164, 21.596], [6.619, 6.425, 21.666], [1.402, 9.802, 23.679], [9.889, 4.753, 17.862], [6.664, 10.25, 19.935], [3.398, 2.148, 17.992], [8.4, 9.802, 23.678], [3.326, 10.114, 20.188], [1.426, 6.994, 21.345], [3.152, 9.476, 25.492], [3.227, 0.661, 21.876], [-0.371, 5.795, 21.829], [10.068, 0.616, 21.826], [1.398, 1.829, 23.478], [1.383, 2.379, 17.557], [9.788, 2.133, 16.765], [3.18, 5.991, 21.851], [4.901, 4.55, 23.678], [8.47, 0.781, 19.682], [8.402, 4.554, 23.681], [4.764, 7.155, 21.327], [4.641, 4.526, 17.154], [3.151, 1.783, 25.432], [-0.35, 7.035, 25.442], [3.153, 10.915, 23.961], [-0.155, 8.343, 21.431], [6.651, 7.034, 25.437], [1.402, 4.554, 23.676], [6.525, 2.468, 17.858], [6.769, 0.616, 21.77], [2.998, 3.123, 21.47], [4.856, 2.359, 21.458], [-0.346, 4.224, 25.491], [5.219, 9.036, 20.704], [4.901, 8.33, 25.068], [-0.35, 10.917, 23.962], [8.446, 3.371, 17.645], [6.65, 4.224, 25.493], [0.073, 8.445, 18.733], [-0.35, 9.478, 25.491], [8.399, 1.83, 23.481], [3.588, 9.287, 18.319], [-0.318, 4.54, 20.068], [3.832, 7.381, 16.529], [4.96, 1.06, 19.815], [8.311, 2.16, 21.368], [8.521, 7.153, 21.309], [8.4, 8.33, 25.068], [8.402, 7.081, 23.484], [3.152, 7.034, 25.44], [4.9, 3.078, 25.067], [4.899, 1.829, 23.481], [-0.349, 1.784, 25.434], [1.392, 2.02, 21.34], [6.649, 9.475, 25.492], [9.042, 7.257, 16.832], [4.899, 7.077, 23.484], [8.077, 8.855, 20.378], [8.401, 3.079, 25.067], [1.4, 8.331, 25.072], [0.979, 3.017, 19.4], [6.662, 3.184, 21.696], [-0.348, 5.669, 23.969], [4.902, 9.8, 23.676], [3.152, 5.668, 23.966], [6.652, 1.783, 25.438], [10.0, 9.892, 20.202], [6.652, 5.666, 23.966], [1.4, 7.081, 23.487], [1.401, 3.079, 25.064], [6.652, 10.917, 23.964], [3.151, 4.225, 25.492], [5.89, 8.961, 14.688], [1.407, 10.852, 19.983], [4.671, 6.83, 19.226], [1.61, 10.066, 15.588], [2.864, 5.999, 12.539], [4.88, 3.128, 18.229], [7.548, 8.742, 15.969], [1.206, 6.57, 16.91], [3.231, 10.062, 15.072], [1.634, 10.879, 17.217], [9.255, 2.104, 13.94], [9.239, 0.818, 15.374], [0.84, 0.854, 14.66], [2.862, 5.479, 15.816], [4.914, 3.838, 19.828], [8.477, 3.456, 19.634], [9.02, 9.69, 14.157], [7.362, 6.671, 14.557], [2.815, 8.365, 20.957], [4.766, 8.013, 17.892], [6.262, 9.205, 17.958], [1.899, 3.702, 16.299], [1.076, 6.022, 19.617], [7.557, 0.698, 15.783], [8.988, 6.306, 19.563], [-0.2, 6.802, 17.984], [6.396, 5.69, 15.596], [8.52, 4.546, 13.139], [4.898, 5.348, 14.714]]}, "run_times": ["melt and quench of 2 cells with the learned potential PET-MAD, 64 runs (173 atoms): 2,105 to 6,368 s each on 4 vCPUs (AMD EPYC, Intel Xeon).", "r²SCAN relaxation, 128 runs (173 atoms): 142 to 796 s each on 16 vCPUs (AMD EPYC, Intel Xeon).", "HSE06 single point, 4 runs (173 atoms): 520 to 941 s each on 16 vCPUs (AMD EPYC, Intel Xeon)."]}